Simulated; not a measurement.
{"series": "β-Hydride elimination from nPr in Ga(nPr)Z2, in the gas", "what_changes": "the ligand Z, which stays", "about": "These values are gathered from the members' own records, and the series may have further members that aren't given here. A pair of members is compared in the methods that have both. The methods disagree on it if two put it in opposite orders, each by more than any stated margin, and it's otherwise too close to tell if one is within that margin. Signs are counted likewise. A percentage is null where the mean size is within the margin. Agreement between methods doesn't show that they're right.", "quantities": [{"quantity": "the reaction's enthalpy at 298 K, in kJ/mol", "methods_and_checks": ["Single points, in Gaussian bases, on PBE0-D3(BJ) structures, with shared vibrational and spin–orbit terms. CCSD(T) is in a triple-zeta basis, with MP2's correction to quadruple zeta. A member may never have been made. The check that follows covers only the members that are marked as within it. On 16 measured enthalpies of reductive elimination (of H2, CH4, SiH4 or a halogen, mostly from groups 13 and 14), ωB97M-V is off by a mean of 11 kJ/mol (3.7%), and passes the marks that were set beforehand."], "members": [{"member": "GaH2(nPr) (Z = H)", "ωB97M-V": 101.0, "PBE0-D3(BJ)": 112.8, "r²SCAN-D4": 104.5, "ωB97M(2)": 103.6, "CCSD(T)": 102.1}, {"member": "GaMe2(nPr) (Z = Me)", "ωB97M-V": 101.5, "PBE0-D3(BJ)": 112.2, "r²SCAN-D4": 103.9, "ωB97M(2)": 104.0, "CCSD(T)": 102.7}, {"member": "Ga(nPr)3 (Z = nPr, propyl)", "ωB97M-V": 104.2, "PBE0-D3(BJ)": 114.1, "r²SCAN-D4": 105.4, "ωB97M(2)": 106.0, "CCSD(T)": 104.5}, {"member": "Ga(nPr)Cl2 (Z = Cl)", "ωB97M-V": 116.6, "PBE0-D3(BJ)": 128.9, "r²SCAN-D4": 120.3, "ωB97M(2)": 119.6, "CCSD(T)": 117.8}], "agreement": {"margin": 4.0, "all methods": {"on_each_member's_sign": {"agree": 4, "disagree": 0}, "on_each_pair's_order": {"agree": 3, "disagree": 0, "too_close_to_tell": 3}}, "PBE0-D3(BJ) against ωB97M-V": {"on_each_member's_sign": {"agree": 4, "disagree": 0}, "on_each_pair's_order": {"agree": 3, "disagree": 0, "too_close_to_tell": 3}, "mean_difference": 11.2, "mean_absolute_difference_as_percent_of_the_mean_size": 10.6, "mean_absolute_difference_in_changes_between_members_as_percent_of_their_mean_size": 16.8}, "r²SCAN-D4 against ωB97M-V": {"on_each_member's_sign": {"agree": 4, "disagree": 0}, "on_each_pair's_order": {"agree": 3, "disagree": 0, "too_close_to_tell": 3}, "mean_difference": 2.7, "mean_absolute_difference_as_percent_of_the_mean_size": 2.6, "mean_absolute_difference_in_changes_between_members_as_percent_of_their_mean_size": 17.4}, "ωB97M(2) against ωB97M-V": {"on_each_member's_sign": {"agree": 4, "disagree": 0}, "on_each_pair's_order": {"agree": 3, "disagree": 0, "too_close_to_tell": 3}, "mean_difference": 2.47, "mean_absolute_difference_as_percent_of_the_mean_size": 2.3, "mean_absolute_difference_in_changes_between_members_as_percent_of_their_mean_size": 7.5}, "CCSD(T) against ωB97M-V": {"on_each_member's_sign": {"agree": 4, "disagree": 0}, "on_each_pair's_order": {"agree": 3, "disagree": 0, "too_close_to_tell": 3}, "mean_difference": 0.95, "mean_absolute_difference_as_percent_of_the_mean_size": 0.9, "mean_absolute_difference_in_changes_between_members_as_percent_of_their_mean_size": 5.7}}}, {"quantity": "the saddle point's enthalpy over the separate reactants at 298 K, in kJ/mol", "methods_and_checks": ["Single points, in Gaussian bases, on PBE0-D3(BJ) structures, with shared vibrational and spin–orbit terms. CCSD(T) is in a triple-zeta basis, with MP2's correction to quadruple zeta. A member may never have been made. The check that follows covers only the members that are marked as within it. A check on 9 measured activation energies (of β-hydride elimination from alkyls of B, Al and Ga, and of the decay of SiH4, Si2H6 and GeH4) missed its marks, as only 5 gave a saddle in PBE0. With ωB97M-V added for such saddles, 9 of the same cases give one, and ωB97M-V is off by a mean of 10 kJ/mol (6.3%), and most on Si2H6, whose saddle lies under its products. Its changes between like molecules are 83% off, and too few are clear for a verdict."], "members": [{"member": "GaH2(nPr) (Z = H)", "note": "It's within the check.", "ωB97M-V": 124.0, "PBE0-D3(BJ)": 117.6, "r²SCAN-D4": 102.7, "ωB97M(2)": 124.3, "CCSD(T)": 122.7}, {"member": "GaMe2(nPr) (Z = Me)", "note": "It's within the check.", "ωB97M-V": 137.9, "PBE0-D3(BJ)": 131.8, "r²SCAN-D4": 118.4, "ωB97M(2)": 137.8, "CCSD(T)": 136.2}, {"member": "Ga(nPr)3 (Z = nPr, propyl)", "note": "It's within the check.", "ωB97M-V": 137.2, "PBE0-D3(BJ)": 130.7, "r²SCAN-D4": 116.7, "ωB97M(2)": 136.1, "CCSD(T)": 134.5}, {"member": "Ga(nPr)Cl2 (Z = Cl)", "note": "It's within the check.", "ωB97M-V": 177.5, "PBE0-D3(BJ)": 173.5, "r²SCAN-D4": 163.3, "ωB97M(2)": 178.9, "CCSD(T)": 178.3}], "agreement": {"margin": 4.0, "all methods": {"on_each_member's_sign": {"agree": 4, "disagree": 0}, "on_each_pair's_order": {"agree": 5, "disagree": 0, "too_close_to_tell": 1}}, "PBE0-D3(BJ) against ωB97M-V": {"on_each_member's_sign": {"agree": 4, "disagree": 0}, "on_each_pair's_order": {"agree": 5, "disagree": 0, "too_close_to_tell": 1}, "mean_difference": -5.75, "mean_absolute_difference_as_percent_of_the_mean_size": 4.0, "mean_absolute_difference_in_changes_between_members_as_percent_of_their_mean_size": 4.8}, "r²SCAN-D4 against ωB97M-V": {"on_each_member's_sign": {"agree": 4, "disagree": 0}, "on_each_pair's_order": {"agree": 5, "disagree": 0, "too_close_to_tell": 1}, "mean_difference": -18.9, "mean_absolute_difference_as_percent_of_the_mean_size": 13.1, "mean_absolute_difference_in_changes_between_members_as_percent_of_their_mean_size": 13.8}, "ωB97M(2) against ωB97M-V": {"on_each_member's_sign": {"agree": 4, "disagree": 0}, "on_each_pair's_order": {"agree": 5, "disagree": 0, "too_close_to_tell": 1}, "mean_difference": 0.125, "mean_absolute_difference_as_percent_of_the_mean_size": 0.5, "mean_absolute_difference_in_changes_between_members_as_percent_of_their_mean_size": 4.9}, "CCSD(T) against ωB97M-V": {"on_each_member's_sign": {"agree": 4, "disagree": 0}, "on_each_pair's_order": {"agree": 5, "disagree": 0, "too_close_to_tell": 1}, "mean_difference": -1.22, "mean_absolute_difference_as_percent_of_the_mean_size": 1.1, "mean_absolute_difference_in_changes_between_members_as_percent_of_their_mean_size": 6.8}}}]}